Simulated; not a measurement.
{"formula": "La3MnInS7", "space_group": "P6_3", "property": "phonon spectrum", "method": {"name": "harmonic phonons by finite displacements in r²SCAN", "program": "The DFT code for the forces and phonopy 4.13 for the interpolation, with our own scripts for the force constants and sums", "known_error": "In our tests of r²SCAN on magnetic insulators, mostly with a U, the highest optical frequency at Γ, without any longitudinal shift, was typically 1% from the measured one and at worst 35% (17 crystals), and the entropy, which lacks the spins' part, up to 22% too low (4)."}, "notes": ["The force constants are from frozen waves at 4 distinct wavevectors, on a superlattice that is at least 12 Å across.", "The LO–TO splitting is from Born charges and ε∞ found by perturbation theory with PBEsol+U, on the crystal as relaxed in PBEsol+U, with a U of 3.9 eV on Mn, so the longitudinal modes and the highest frequency are less sure than the rest.", "The optical frequencies at Γ are without the shift of the longitudinal modes.", "The sums over the modes are given whether or not the crystal survives to each temperature, and leave out anharmonicity, thermal expansion and the spins' part.", "An instability between the calculated wavevectors could be missed, as could a weak one to a uniform strain.", "The Debye temperature is that of a Debye spectrum with the same mean frequency, and can lie far from the usual one, which rests on the sound waves.", "The dispersion's lines are in the reciprocal axes of the conventional cell, and run from Γ up to the wave that doubles the primitive cell. A point with * is interpolated, which is least sure for the lowest branches, and can make a real mode imaginary. At ζ = 0 the longitudinal modes have their shift for that direction.", "The remaining notes are on the crystal's structure and ground state.", "r²SCAN can choose the wrong magnetic order, or give one to a crystal that really has none."], "caution": "The crystal's structure or ground state is in some doubt; see the notes after the results.", "structure": {"cell": {"a": 10.237, "c": 6.33}, "sites": [["La", "6c", 0.1473, 0.375, 0], ["Mn", "2a", 0, 0, 0.3006], ["In", "2b", "1/3", "2/3", 0.4268], ["S", "2b", "1/3", "2/3", 0.8064], ["S", "6c", 0.0846, 0.5711, 0.2591], ["S", "6c", 0.095, 0.2321, 0.5672]], "relaxed_in": "r²SCAN", "starting_structure": "a guess, made by putting other elements into another crystal's structure, and relaxing or resizing it with learned potentials"}, "values": {"has_imaginary_modes": false, "highest_frequency_cm-1": 367, "optical_frequencies_at_gamma_cm-1": [48, 66, 66, 69, 69, 74, 74, 75, 77, 77, 81, 81, 86, 86, 94, 94, 104, 104, 122, 123, 123, 131, 131, 132, 137, 138, 153, 153, 162, 163, 173, 175, 175, 175, 181, 181, 186, 186, 203, 203, 206, 206, 207, 211, 218, 218, 219, 219, 226, 230, 231, 231, 238, 238, 243, 259, 262, 265, 265, 278, 278, 311, 311, 317, 317, 320, 325, 357, 358], "highest_longitudinal_frequency_at_gamma_cm-1": 367, "frequencies_at_zone_boundary_cm-1": {"M": [38, 42, 43, 46, 61, 62, 63, 67, 73, 74, 76, 78, 80, 82, 83, 84, 89, 90, 98, 102, 109, 110, 121, 124, 129, 132, 136, 137, 142, 146, 152, 165, 165, 167, 173, 177, 178, 182, 184, 186, 193, 201, 201, 207, 208, 210, 212, 214, 216, 221, 225, 226, 226, 233, 235, 240, 246, 254, 261, 268, 271, 278, 280, 284, 311, 317, 320, 321, 326, 327, 357, 357], "L": [47, 47, 52, 52, 63, 63, 65, 65, 70, 70, 75, 75, 80, 80, 88, 88, 101, 101, 102, 102, 111, 111, 116, 116, 126, 126, 134, 134, 154, 154, 161, 161, 168, 168, 177, 177, 179, 179, 182, 182, 196, 196, 201, 201, 204, 204, 213, 213, 216, 216, 223, 223, 235, 235, 237, 237, 250, 250, 263, 263, 271, 271, 276, 276, 312, 312, 314, 314, 323, 323, 362, 362], "A": [51, 51, 52, 52, 58, 58, 61, 61, 66, 66, 78, 78, 84, 84, 85, 85, 97, 97, 102, 102, 105, 105, 122, 122, 129, 129, 130, 130, 157, 157, 160, 160, 170, 170, 170, 170, 179, 179, 184, 184, 197, 197, 202, 202, 205, 205, 216, 216, 220, 220, 225, 225, 232, 232, 238, 238, 252, 252, 261, 261, 268, 268, 274, 274, 311, 311, 314, 314, 323, 323, 363, 363]}, "dispersion_cm-1": {"(ζ, 0, 0)": {"ζ = 0": [0, 0, 0, 48, 66, 66, 69, 69, 74, 74, 75, 77, 77, 81, 81, 86, 86, 94, 94, 104, 104, 122, 123, 123, 131, 132, 133, 137, 138, 153, 161, 162, 163, 173, 175, 175, 175, 181, 186, 186, 194, 203, 203, 206, 207, 211, 218, 218, 218, 219, 224, 226, 230, 231, 231, 238, 243, 259, 262, 265, 265, 276, 278, 286, 311, 317, 317, 320, 324, 325, 357, 358], "ζ = 1/4*": [23, 25, 38, 51, 60, 62, 67, 68, 70, 74, 75, 76, 79, 81, 83, 85, 86, 96, 99, 102, 103, 118, 122, 125, 129, 132, 135, 138, 138, 152, 153, 164, 165, 169, 174, 176, 178, 181, 185, 186, 194, 201, 203, 204, 209, 211, 214, 215, 218, 221, 224, 226, 228, 230, 235, 239, 245, 256, 261, 266, 268, 277, 278, 285, 311, 317, 318, 321, 325, 326, 357, 358], "ζ = 1/2": [38, 42, 43, 46, 61, 62, 63, 67, 73, 74, 76, 78, 80, 82, 83, 84, 89, 90, 98, 102, 109, 110, 121, 124, 129, 132, 136, 137, 142, 146, 152, 165, 165, 167, 173, 177, 178, 182, 184, 186, 193, 201, 201, 207, 208, 210, 212, 214, 216, 221, 225, 226, 226, 233, 235, 240, 246, 254, 261, 268, 271, 278, 280, 284, 311, 317, 320, 321, 326, 327, 357, 357]}, "(ζ, ζ, 0)": {"ζ = 0": [0, 0, 0, 48, 66, 66, 69, 69, 74, 74, 75, 77, 77, 81, 81, 86, 86, 94, 94, 104, 104, 122, 123, 123, 131, 132, 133, 137, 138, 153, 161, 162, 163, 173, 175, 175, 175, 181, 186, 186, 194, 203, 203, 206, 207, 211, 218, 218, 218, 219, 224, 226, 230, 231, 231, 238, 243, 259, 262, 265, 265, 276, 278, 286, 311, 317, 317, 320, 324, 325, 357, 358], "ζ = 1/3*": [39, 47, 49, 49, 56, 56, 66, 66, 67, 77, 77, 79, 81, 82, 82, 86, 91, 96, 96, 106, 106, 106, 123, 123, 129, 134, 134, 140, 141, 141, 158, 158, 165, 170, 170, 178, 180, 180, 186, 186, 192, 202, 202, 208, 208, 209, 211, 214, 217, 217, 224, 229, 229, 234, 237, 237, 246, 253, 261, 270, 270, 279, 281, 281, 310, 319, 319, 321, 326, 326, 357, 357], "ζ = 1/2": [38, 42, 43, 46, 61, 62, 63, 67, 73, 74, 76, 78, 80, 82, 83, 84, 89, 90, 98, 102, 109, 110, 121, 124, 129, 132, 136, 137, 142, 146, 152, 165, 165, 167, 173, 177, 178, 182, 184, 186, 193, 201, 201, 207, 208, 210, 212, 214, 216, 221, 225, 226, 226, 233, 235, 240, 246, 254, 261, 268, 271, 278, 280, 284, 311, 317, 320, 321, 326, 327, 357, 357]}, "(0, 0, ζ)": {"ζ = 0": [0, 0, 0, 49, 66, 66, 69, 69, 74, 74, 75, 77, 78, 81, 81, 86, 86, 94, 94, 104, 104, 122, 123, 123, 131, 131, 132, 138, 153, 153, 161, 163, 166, 173, 175, 175, 181, 181, 186, 186, 188, 203, 203, 206, 206, 211, 218, 218, 219, 219, 226, 230, 231, 231, 238, 238, 243, 248, 259, 265, 265, 268, 278, 278, 311, 311, 317, 317, 321, 325, 358, 367], "ζ = 1/4*": [32, 33, 55, 55, 58, 58, 58, 64, 70, 73, 74, 75, 77, 84, 85, 87, 92, 93, 100, 103, 104, 115, 120, 127, 129, 129, 130, 140, 151, 153, 160, 161, 167, 175, 176, 176, 180, 181, 184, 186, 191, 195, 199, 204, 205, 212, 213, 216, 218, 223, 225, 230, 231, 232, 235, 240, 246, 251, 261, 264, 265, 271, 274, 276, 309, 313, 314, 316, 322, 324, 359, 365], "ζ = 1/2": [51, 51, 52, 52, 58, 58, 61, 61, 66, 66, 78, 78, 84, 84, 85, 85, 97, 97, 102, 102, 105, 105, 122, 122, 129, 129, 130, 130, 157, 157, 160, 160, 170, 170, 170, 170, 179, 179, 184, 184, 197, 197, 202, 202, 205, 205, 216, 216, 220, 220, 225, 225, 232, 232, 238, 238, 252, 252, 261, 261, 268, 268, 274, 274, 311, 311, 314, 314, 323, 323, 363, 363]}}, "density_of_states": {"bin_width_cm-1": 20, "percent_of_modes": [0, 1, 6, 10, 8, 6, 7, 5, 9, 7, 10, 9, 3, 8, 0, 5, 3, 1, 2]}, "mean_frequency_cm-1": 176, "mean_frequency_by_element_cm-1": {"La": 102, "Mn": 137, "In": 130, "S": 220}, "debye_temperature_of_the_mean_frequency_K": 338, "widest_gap_cm-1": 30, "branch_groups": [{"branches": 64, "range_cm-1": [0, 286], "kinetic_energy_percent": {"S": 55, "La": 28}}, {"branches": 6, "range_cm-1": [309, 327], "kinetic_energy_percent": {"S": 88, "In": 11}}, {"branches": 2, "range_cm-1": [357, 367], "kinetic_energy_percent": {"S": 86, "In": 14}}], "zero_point_energy_meV_per_atom": 32.8, "vibrational_free_energy_meV_per_atom": {"50 K": 32, "100 K": 28, "200 K": 9, "298 K": -21, "600 K": -155, "1000 K": -391}, "vibrational_entropy_J_per_K_mol_atoms": {"50 K": 3.9, "100 K": 11.6, "200 K": 24.5, "298 K": 33.5, "600 K": 50.3, "1000 K": 62.9}, "isochoric_heat_capacity_J_per_K_mol_atoms": {"50 K": 7.2, "100 K": 15.1, "200 K": 21.4, "298 K": 23.2, "600 K": 24.5, "1000 K": 24.8}, "isochoric_specific_heat_at_298_K_J_per_g_K": 0.344, "mean_on_site_force_constant_N_per_m": {"La": 108, "Mn": 69, "In": 177, "S": 101}, "rms_displacement_along_one_axis_at_298_K_Å": {"La": 0.098, "Mn": 0.107, "In": 0.104, "S": 0.1}, "rms_displacement_along_one_axis_at_0_K_Å": {"La": 0.038, "Mn": 0.051, "In": 0.041, "S": 0.053}, "rms_displacement_by_axis_at_298_K_Å": {"La": {"c": 0.106, "perpendicular to c": 0.093}, "Mn": {"c": 0.106, "perpendicular to c": 0.108}, "In": {"c": 0.085, "perpendicular to c": 0.112}, "S": {"c": 0.102, "perpendicular to c": 0.098}}}, "ground_state": {"method": "r²SCAN", "program": "dft", "energy_above_hull_meV_per_atom": 0, "magnetic_order": "antiferromagnetic"}, "notes_on_the_results": {"notes": ["The zone's boundary is listed only where a wave doubles the cell. The softest mode there has 65% of its kinetic energy on La, 18% on S and 17% on In, and moves the atoms mostly perpendicular to c. La moves furthest.", "The forces are those of its calculated antiferromagnetic order at 0 K.", "The remaining notes are on the crystal's structure and ground state.", "Without a U, the gap in r²SCAN of a compound with moments on an open d shell can be several times too narrow."]}, "run_times": {"this_property": ["r²SCAN single point, 109 runs (spin-polarised): from 51 s (24 atoms, 72 k-points) to 3.0 min (48 atoms, 36 k-points) on 16 vCPUs (AMD EPYC), summing to 3.7 h.", "PBEsol+U single point (24 atoms, 36 k-points, spin-polarised): 38 s on 4 vCPUs (AMD EPYC).", "PBEsol+U single point (24 atoms, 96 k-points, spin-polarised): 26 s on 16 vCPUs (AMD EPYC).", "PBEsol+U relaxation (24 atoms, 36 k-points, spin-polarised, 6 steps): 45 s on 16 vCPUs (AMD EPYC).", "PBEsol+U single point with band energies, 3 runs (24 atoms, 96 k-points, spin-polarised): from 44 s (bands at 32 k-points) to 98 s (bands at 134 k-points) on 16 vCPUs (AMD EPYC), summing to 3.9 min.", "PBEsol+U DFPT permittivity and Born charges with their ground state (24 atoms, 45 k-points, further k-points of its own for the field's response, spin-polarised): 2.4 min on 16 vCPUs (AMD EPYC).", "phonopy, phonon spectrum and thermal properties from given force constants (24 atoms): 5 s on 4 vCPUs (AMD EPYC).", "phonopy, phonon density of states from given force constants (24 atoms): 4 s on 4 vCPUs (AMD EPYC).", "phonopy, phonon dispersion from given force constants (24 atoms): 2 s on 4 vCPUs (AMD EPYC).", "Together these used 61 vCPU-hours."]}}